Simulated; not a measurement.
{"formula": "ScMgAg", "space_group": "I4mm", "property": "electric field gradients and quadrupole couplings", "method": {"name": "r²SCAN", "program": "dft", "known_error": "In our tests on 74 crystals, 83 quadrupole couplings of various elements lay typically 10% from the measured ones, and within 25% four times in five, though small ones can be far off."}, "notes": ["The gradients are for atoms at rest. Vzz is the tensor's principal value of largest size. A coupling is the size of eQVzz/h, for the isotope's tabulated quadrupole moment Q (Stone, IAEA, INDC(NDS)-0833, 2021)."], "caution": "Some of these results are doubtful; see the notes after them.", "values": {"sites": {"Sc": {"Vzz_1e21_V_per_m2": -0.58, "asymmetry": 0.0, "Vzz_axis": "along c", "isotope": "45Sc", "quadrupole_coupling_size_MHz": 3.08, "highest_NQR_line_MHz": 0.66}, "Mg": {"Vzz_1e21_V_per_m2": -0.29, "asymmetry": 0.0, "isotope": "25Mg", "quadrupole_coupling_size_MHz": 1.38, "highest_NQR_line_MHz": 0.413}, "Ag": {"Vzz_1e21_V_per_m2": -1.09, "asymmetry": 0.0}}}, "structure": {"cell": {"a": 3.281, "c": 11.487}, "sites": [["Sc", "2a", 0, 0, 0], ["Mg", "2a", 0, 0, 0.3012], ["Ag", "2a", 0, 0, 0.6566]], "relaxed_in": "r²SCAN", "starting_structure": "a calculated one from the Alexandria database"}, "ground_state": {"method": "r²SCAN", "program": "dft", "energy_above_hull_meV_per_atom": 37, "magnetic_order": "none"}, "notes_on_the_results": {"notes": ["At Mg and Ag, a coarser mesh of k-points may change the gradient by up to a quarter, or by 0.04 × 10²¹ V/m² where it is small.", "The remaining notes are on the crystal's structure and ground state.", "Another structure of this formula, one built by analogy with a form of YMgAg, in space group P-62m, lies 30 meV per atom below the crystal."]}, "run_times": {"this_property": ["r²SCAN single point with electric field gradients (3 atoms, 18,000 k-points): 17 s on 16 vCPUs (Intel Xeon).", "r²SCAN single point with electric field gradients (3 atoms, 6,561 k-points): 13 s on 4 vCPUs (AMD EPYC).", "Together these used 5.4 vCPU-minutes."]}}